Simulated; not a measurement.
{"formula": "GaAl2As3", "space_group": "Cc", "property": "point defect", "of": {"defect": "Pm on Ga's site"}, "method": {"name": "HSE06 supercell at one k-point, with the atoms held where r²SCAN left them after a search in PBEsol, and corrected for its size, with the 4f electrons of Pm held in the core, as many as Pm³⁺ has", "program": "VASP 6.6.1, with our DFT code for the band gap and the permittivities, and pydefect 0.10.1 for the correction", "known_error": "This sort of defect wasn't checked systematically, but donors' levels deeper than 0.1 eV were 0.3 eV from measured ones on average, and anion vacancies' 0.5 eV; any level at which the 4f shell of Pm gains or loses an electron is missing, and so is any charge that needs one."}, "notes": ["The 4f electrons of Pm are held in the core, so any band edge, level or trapping that they would bring is left out.", "An electron that might trap itself beside it wasn't sought. Only the nearest neighbours are listed, so longer bonds may be left out.", "The remaining notes are on the crystal's structure and ground state.", "The gap in r²SCAN is typically 20 to 30% too narrow, by our tests."], "values": {"host_band_gap_eV": 2.08, "stable_charges": [0], "transition_levels": []}, "structure": {"cell": {"a": 6.948, "b": 12.043, "c": 6.948, "beta": 109.41}, "sites": [["Ga", "4a", 0, 0.0831, 0], ["Al", "4a", 0.0001, 0.2499, 0.4999], ["Al", "4a", 0.4993, 0.0834, 0.4999], ["As", "4a", 0.3745, 0.4166, 0.1248], ["As", "4a", 0.3749, 0.2501, 0.6251], ["As", "4a", 0.3752, 0.0834, 0.125]], "relaxed_in": "r²SCAN", "starting_structure": "a calculated one from the Alexandria database"}, "ground_state": {"method": "r²SCAN", "program": "our DFT code", "energy_above_hull_meV_per_atom": 3, "magnetic_order": "none"}, "notes_on_the_results": {"notes": ["Charges from +2 to −2 were calculated, in a supercell of 48 atoms whose images lie 10.6 Å apart. There, at one mean-value k-point, away from Γ, VASP relaxed 16 defect structures with PBEsol, and then, with r²SCAN, the best at each charge that the defect held. A relaxation stops, often at its first step in the second functional, once it is predicted to gain under 4 meV more in the first or 8 meV in the second, and that gain is counted. One that runs out of steps may have up to 50 meV left. The size correction (after Kumagai and Oba) uses a static permittivity of 11.2.", "VASP then ran HSE06 on three of the defect's structures and on the perfect cell, with the atoms held. Those are the states that were stable in r²SCAN or might become so, and the hybrid hasn't tested any other charge. The valence-band top is the perfect cell's highest level, moved by r²SCAN's step from its k-point to the true top, and the gap of 2.1 eV is HSE06's by our DFT code.", "The defect is neutral at every Fermi level, with no level found in the gap. No positive state was found to be stable in the gap (though the crossing (+1/0) lies only 0.12 eV inside the valence band). No negative state was found to be stable in the gap (though the crossing (0/−1) lies only 0.19 eV inside the conduction band).", "Counting from the valence-band top, the study from r²SCAN's energies, in the same gap, has no level in the gap.", "At a charge of 0, it has 4 As at 2.77 to 2.79 Å, where Ga had 4 As at 2.46 Å."]}, "run_times": {"this_property": ["Our DFT code, r²SCAN single point (12 atoms, 36 k-points): 12 s on 4 vCPUs (AMD EPYC).", "Our DFT code, HSE06 single point with band energies (12 atoms, 36 k-points, bands at 1 k-point): 69 s on 16 vCPUs (AMD EPYC).", "Our DFT code, r²SCAN single point with band energies (12 atoms, 80 k-points, bands at 4 k-points): 15 s on 4 vCPUs (AMD EPYC).", "Our DFT code, r²SCAN DFPT Γ-point phonons, permittivity and Born charges with their ground state (12 atoms, 4×4×4 k-mesh, 6×6×6 k-mesh for the density and further k-points of its own for the field's response): 83 s on 16 vCPUs (AMD EPYC).", "pydefect, finite-size charge corrections, 21 runs: 2 to 3 s each on 4 vCPUs, summing to 45 s.", "Its runs, timed or not, include those on the perfect crystal, and the semilocal search for the defect's structures."]}}